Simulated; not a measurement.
{"formula": "CuMnSbO6", "space_group": "P4_2nm", "property": "dielectric response", "method": {"name": "r²SCAN+U (U = 1.7 eV on Mn) finite displacements for the vibrations and the Born charges, by forces and Berry phases, and HSE06 perturbation theory for the electronic permittivity, at 0 K, in its magnetic order and averaged over that order's domains", "program": "dft", "known_error": "In our tests of this method on magnetic insulators in which HSE06 gave a value, most of them with a U, the electronic permittivity was typically 5% from the measured one (12 crystals, whose mean errors reached 10%), and the static one typically 7% (15, many measured at room temperature, whose mean errors reached 21%)."}, "notes": ["Perturbation theory here doesn't take r²SCAN with spin, so the electronic permittivity is HSE06's, on the same structure.", "The indices and the reflectance, at normal incidence, hold well below the gap and above the vibrations, and the polarisability is by Clausius and Mossotti's relation. A single permittivity is a mean over directions, and the single index and the reflectance follow from the mean electronic permittivity. The principal indices are listed lowest first, and the birefringence is their spread.", "Tensors have x along a and y in the plane of a and b, and a Born tensor is that of the atom at its site's listed position, with a row for each direction of the field. An element's sites are numbered in the structure's order.", "The listed frequencies are harmonic, at Γ and transverse, with each degenerate set given once. Stability away from Γ wasn't calculated.", "The static permittivity is for a cell that keeps its shape, so it leaves out any part from a piezoelectric strain.", "The values leave out spin–orbit coupling.", "The remaining notes are on the crystal's structure and ground state.", "r²SCAN binds monovalent Cu in oxides too weakly against divalent Cu and the metal, by about 0.1 eV for each Cu atom in our test against measurement. So it makes Cu₂O unstable against CuO and Cu, though the real one is stable.", "r²SCAN+U can choose the wrong magnetic order, or give one to a crystal that really has none."], "caution": "Some of these results are doubtful; see the notes after them.", "structure": {"cell": {"a": 4.517, "c": 8.99}, "sites": [["Cu", "2a", 0, 0, 0], ["Mn", "2a", 0, 0, 0.3321], ["Sb", "2a", 0, 0, 0.6675], ["O", "4c", 0.1892, 0.1892, 0.1715], ["O", "4c", 0.1921, 0.1921, 0.4951], ["O", "4c", 0.2012, 0.2012, 0.8336]], "relaxed_in": "r²SCAN+U (U = 1.7 eV on Mn)", "starting_structure": "a calculated one from the Alexandria database"}, "values": {"static_permittivity": 16.3, "electronic_permittivity": 7.49, "ionic_permittivity": 8.82, "refractive_index": 2.74, "principal_refractive_indices": [2.671, 2.671, 2.867], "birefringence": 0.196, "reflectance_below_the_gap": 0.216, "electronic_polarisability_Å3_per_formula_unit": 15.0, "static_permittivity_tensor": [[17.3, 0, 0], [0, 17.3, 0], [0, 0, 14.3]], "electronic_permittivity_tensor": [[7.13, 0, 0], [0, 7.13, 0], [0, 0, 8.22]], "born_charges_e": [{"site": "Cu", "mean": 2.97, "tensor": [[2.86, -0.95, 0], [-0.95, 2.86, 0], [0, 0, 3.2]]}, {"site": "Mn", "mean": 4.68, "tensor": [[4.55, -1.52, 0], [-1.52, 4.55, 0], [0, 0, 4.93]]}, {"site": "Sb", "mean": 5.69, "tensor": [[5.73, -1.34, 0], [-1.34, 5.73, 0], [0, 0, 5.63]]}, {"site": "O1", "mean": -2.22, "tensor": [[-2.03, -0.97, 0.35], [-0.97, -2.03, 0.35], [0.37, 0.37, -2.61]]}, {"site": "O2", "mean": -2.22, "tensor": [[-2.11, -1.02, -0.44], [-1.02, -2.11, -0.44], [-0.37, -0.37, -2.43]]}, {"site": "O3", "mean": -2.23, "tensor": [[-2.43, -1.33, -0.09], [-1.33, -2.43, -0.09], [0.01, 0.01, -1.83]]}], "infrared_active_frequencies_cm-1": [127, 179, 221, 259, 278, 280, 311, 321, 342, 366, 478, 503, 514, 530, 552, 582, 589, 600, 652, 663, 719, 761], "permittivity_that_each_adds": [0.0, 0.09, 0.92, 0.3, 1.3, 0.36, 0.05, 0.03, 1.63, 0.08, 0.16, 0.01, 1.8, 0.89, 0.07, 0.01, 0.01, 0.15, 0.94, 0.0, 0.01, 0.02], "other_optical_frequencies_cm-1": [110, 191, 210, 243, 277, 320, 334, 352, 385, 541, 588, 633, 681, 715, 779], "highest_polar_longitudinal_frequency_cm-1": 767}, "ground_state": {"method": "r²SCAN+U", "program": "dft", "energy_above_hull_meV_per_atom": 22, "magnetic_order": "antiferromagnetic"}, "notes_on_the_results": {"notes": ["Of the 8.82 that the ions add to the mean permittivity, 1.80 comes from the vibration at 514 cm⁻¹ (kinetic energy 66% O and 27% Mn), 1.63 from that at 342 cm⁻¹ (61% Mn, 16% O and 13% Cu) and 1.30 from that at 278 cm⁻¹ (82% O and 17% Sb). The lowest vibration that adds 0.1 or more is at 221 cm⁻¹ (50% O, 33% Sb and 14% Cu), and adds 0.92. The polar vibrations' mean frequency, weighted by what each adds and taken over inverse squares, is 344 cm⁻¹.", "The lowest optical vibration's kinetic energy is 100% O, and the highest one's 96% O.", "Where the gap without exact exchange is narrow or closed, as it is here, HSE06's electronic permittivity can be far off.", "Whether it has a gap depends on its magnetic state, since it is a metal in at least one other that was tried.", "A comparison in PBEsol, with a U of 7 eV on Cu and 3.9 eV on Mn, on the crystal relaxed again, gave no result. In PBEsol+U the least direct gap is only 0.24 eV, under our limit of 0.3 eV, below which the response to a field may not be converged. That relaxation, and any run in PBEsol with phonons or Berry phases, count in this record's times, but not in its values.", "The remaining notes are on the crystal's structure and ground state.", "In its magnetic order, a distortion shifts atoms by up to 0.02 Å, which is averaged out in the structure that is given.", "The crystal has moments on Cu, which has no U, and in our tests on such compounds the gap in r²SCAN+U was typically a third of HSE06's."]}, "run_times": {"this_property": ["r²SCAN+U finite-difference Γ-point phonons with their ground state (36 atoms, 112 k-points, spin-polarised): 72 min on 16 vCPUs (Intel Xeon).", "r²SCAN+U single point with Berry-phase polarisation, 55 runs (36 atoms, 128 k-points, spin-polarised): 68 s to 6.0 min each on 16 vCPUs, summing to 2.2 h.", "HSE06 single point (36 atoms, 24 k-points, spin-polarised): 2.1 min on 16 vCPUs (Intel Xeon).", "HSE06 DFPT permittivity and Born charges with their ground state (36 atoms, 24 k-points, further k-points of its own for the field's response, spin-polarised): 9.4 min on 32 vCPUs (AMD EPYC).", "PBEsol+U single point, 6 runs (36 atoms, 32 k-points, spin-polarised): 56 s to 1.8 min each on 4 vCPUs (Intel Xeon), summing to 7.5 min.", "PBEsol+U single point, 2 runs (36 atoms, spin-polarised): 42 s (120 k-points) and 76 s (128 k-points) on 16 vCPUs (Intel Xeon).", "PBEsol+U search for the lowest filling of the orbitals (36 atoms, 12 k-points, spin-polarised, light settings): 4.5 min on 4 vCPUs (Intel Xeon).", "PBEsol+U relaxation (36 atoms, 60 k-points, spin-polarised, 7 steps): 84 s on 16 vCPUs (Intel Xeon).", "PBEsol+U single point with band energies, 3 runs (36 atoms, 120 k-points, spin-polarised): from 64 s (bands at 8 k-points) to 2.0 min (bands at 114 k-points) on 16 vCPUs (Intel Xeon), summing to 4.3 min.", "Together these used 63 vCPU-hours."]}}